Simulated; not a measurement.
{"formula": "MnS2", "space_group": "Pa-3", "property": "the elastic constants, and the bulk, shear and Young's moduli, in a hybrid", "method": {"name": "small strains in a hybrid, starting from the crystal as relaxed in PBE0", "program": "dft", "run_in": "PBE0", "as_run": ["The DFT code strained the relaxed crystal in PBE0. Its stresses aren't corrected for its coarse k-mesh, since r²SCAN may not hold this insulator's state."], "in_general": "The crystal is strained slightly along each independent direction, in the hybrid that relaxed it and its own magnetic order. Each cell's atoms are relaxed on a coarse k-mesh, and r²SCAN's change of stress on a fine one corrects for that, except in a magnetic or correlated insulator, or where a strain nearly closes r²SCAN's gap. The moduli are Hill's means at 0 K. The DFT code relaxes the crystal and each strained cell's atoms, and gives the stresses. Our own scripts combine them and fit the constants."}, "notes": ["The DFT code strained the relaxed crystal in PBE0. Its stresses aren't corrected for its coarse k-mesh, since r²SCAN may not hold this insulator's state."], "values": {"bulk_modulus_in_GPa": 67, "shear_modulus_in_GPa": 37, "Young's_modulus_in_GPa": 93}, "structure": {"cell": {"a": 6.106}, "sites": [["Mn", "4a", 0, 0, 0], ["S", "8c", 0.4018, 0.4018, 0.4018]], "relaxed_in": "PBE0", "starting_structure": "a measured one from the Crystallography Open Database"}, "notes_on_the_results": {"notes": ["Elastic constants in GPa (atoms relaxed under strains of about 1%, averaged over magnetic domains): C₁₁ = 118, C₁₂ = 40.8, C₄₄ = 35.5.", "A polycrystal, by Hill's mean: bulk modulus 66.7 GPa, shear modulus 36.8 GPa, Young's modulus 93.3 GPa, Poisson's ratio 0.27."]}, "run_times": {"this_calculation": ["PBE0 relaxation in a fixed cell for the elastic constants, 7 runs (24 atoms, 18 k-points, spin-polarised): from 12 min (5 steps) to 43 min (9 steps) on 16 vCPUs, summing to 2.6 h."]}}